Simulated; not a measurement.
{"material": "amorphous Sb₃₂As₂₈S₄₀", "nominal_atomic_percent": {"As": 28.0, "S": 40.0, "Sb": 32.0}, "how_its_cells_were_made": "A learned potential (a NEP) cooled 6 melts of about 100 atoms (starting temperature 1200 K) at 0.7 K/ps, under 0.3 GPa, and another, PET-MAD, annealed them. VASP, in r²SCAN+rVV10 without spin, then relaxed each glass's atoms and volume at 0 K. The melts were cooled under a load, which was chosen to bring six trial glasses near their measured densities. So fast a quench leaves more disorder than a real glass has, and the composition may really crystallise or unmix.", "cell": "Number 1 of 6. One cell's values scatter about the glass's.", "atoms_in_the_cell": {"As": 28, "S": 40, "Sb": 32}, "structure": {"method": "A learned potential's quench, last relaxed in r²SCAN+rVV10 by our DFT code.", "cubic_cell_side_angstrom": 14.064, "positions_angstrom": {"As": [[0.38, 2.45, 2.95], [6.99, 10.36, 2.59], [5.44, 10.66, 5.75], [12.53, 7.84, 3.63], [2.46, 9.73, 8.84], [2.9, 8.22, 6.92], [12.08, 3.6, 12.04], [13.97, 3.37, 0.68], [5.98, 10.49, 12.24], [12.49, 10.02, 4.73], [5.21, 13.79, 11.24], [7.39, 12.72, 11.64], [7.68, 13.47, 13.94], [4.71, 10.83, 3.4], [6.05, 11.81, 8.87], [10.27, 3.65, 1.18], [5.39, 0.43, 13.64], [4.97, 8.43, 13.19], [12.24, 0.87, 7.7], [0.81, 9.89, 5.23], [4.74, 4.44, 11.42], [10.66, 5.15, 13.35], [6.42, 11.49, 0.54], [3.96, 8.44, 3.12], [1.08, 8.1, 10.13], [4.05, 11.93, 7.36], [3.88, 11.76, 11.94], [12.26, 5.13, 1.2]], "S": [[6.72, 3.8, 3.33], [5.53, 5.74, 8.36], [7.94, 0.9, 8.79], [2.93, 6.83, 10.43], [2.41, 13.73, 4.26], [10.61, 2.63, 10.55], [10.43, 11.32, 12.09], [1.54, 5.75, 3.13], [4.89, 2.75, 9.96], [3.85, 4.46, 5.42], [3.34, 2.57, 2.2], [9.3, 6.92, 2.15], [13.44, 10.16, 0.56], [11.71, 7.23, 7.64], [3.24, 5.62, 14.04], [7.4, 5.53, 13.68], [10.25, 4.89, 5.13], [12.24, 8.06, 11.96], [12.19, 2.12, 3.53], [9.13, 1.59, 5.05], [9.84, 13.6, 2.42], [0.83, 7.83, 6.13], [2.4, 9.02, 1.58], [5.99, 9.82, 9.87], [1.41, 13.78, 9.98], [7.68, 2.23, 12.2], [10.28, 10.52, 2.0], [1.45, 9.02, 12.15], [13.92, 4.03, 6.25], [9.72, 6.15, 10.54], [6.68, 6.79, 5.08], [0.6, 12.87, 13.28], [12.66, 10.8, 8.55], [0.36, 3.17, 9.48], [8.5, 8.66, 12.74], [6.08, 14.04, 3.3], [2.66, 1.78, 12.95], [13.35, 12.76, 2.99], [4.36, 0.07, 7.19], [8.3, 8.32, 8.05]], "Sb": [[11.88, 12.13, 0.98], [7.97, 1.6, 2.86], [4.17, 1.37, 4.23], [7.62, 11.91, 6.58], [10.17, 8.7, 10.89], [6.16, 7.97, 1.53], [11.88, 1.84, 14.05], [2.23, 4.15, 12.29], [0.87, 1.17, 8.07], [9.62, 12.42, 10.1], [6.05, 7.88, 7.22], [11.25, 8.38, 1.24], [11.7, 0.43, 10.27], [0.51, 0.81, 12.03], [13.37, 10.3, 12.15], [0.79, 11.37, 7.5], [11.17, 9.56, 7.04], [6.06, 3.47, 13.58], [1.2, 0.0, 2.08], [7.34, 3.05, 9.86], [10.01, 7.28, 4.43], [6.34, 4.4, 5.69], [3.06, 5.79, 8.18], [6.89, 7.03, 11.82], [6.77, 0.66, 6.59], [3.89, 12.41, 0.49], [11.03, 14.04, 4.43], [9.51, 6.18, 8.12], [12.37, 3.55, 8.13], [1.31, 6.9, 0.97], [12.53, 4.58, 4.33], [3.88, 4.91, 2.96]]}}, "density": {"method": "The volume that VASP's r²SCAN+rVV10 gave after the learned potential's quench.", "known_error": "It was about 4% under the measured density in 32 chalcogenide glasses and films.", "g_per_cm3": 4.34}, "thermal_conductivity": {"method": "Calculated by the harmonic theory of Allen and Feldman, in r²SCAN+rVV10 without spin, by our plane-wave PAW DFT code. That relaxed the cell's atoms again at its volume, to 0.003 eV/Å, and found its force constants by perturbation theory, at 300 eV and Γ. They were interpolated to 4×4×4 wavevectors, with the long-ranged forces of the Born charges. A mode's diffusivity sums its couplings to the others by the heat flux, and we gave that sum's delta function a Gaussian's standard deviation of 0.46 meV, which is four spacings of the lower half of the modes. The modes have Bose–Einstein statistics, and the structure is frozen at every temperature. Anharmonicity, the long free paths of sound waves, any electrons' heat and a film's interfaces are left out.", "known_error": "It usually reads low, and it failed its check on changes. For about 35 chalcogenide glasses and films at room temperature, it gave a median of about 0.75 of the measured value, and 0.6 to 1.15 for eight in ten. Most bulk selenides read about 0.7, as did Ge₂Sb₂Te₅, the best-measured film, while one laboratory's films and two Te-rich glasses mostly read high. It followed the changes among bulk Ge–Ga–Se glasses, but among like tellurides it did worse than assuming none. Other temperatures are unchecked, and many such glasses soften or crystallise below 600 K.", "at_300_k_w_per_m_k": 0.163, "along_x_y_and_z_at_300_k_w_per_m_k": [0.153, 0.165, 0.17], "by_temperature_w_per_m_k": {"100 K": 0.138, "150 K": 0.151, "200 K": 0.157, "250 K": 0.161, "300 K": 0.163, "400 K": 0.165, "500 K": 0.166, "600 K": 0.166}, "notes_on_the_results": {"cautions": ["It had an imaginary mode of 4.9 cm⁻¹ at Γ, and was pushed along that and relaxed again."]}}, "dielectric_response": {"method": "Perturbation theory in r²SCAN+rVV10 by our DFT code, on one shifted k-point, with the ions' part from the harmonic modes at Γ. One soft mode can dominate that part in a cell.", "known_error": "These weren't checked against measurements, and defect levels in a quenched cell's gap can inflate them. In 99 chalcogenide cells the electronic constant was a median 6% above that of a method in VASP, and the static one 9%. In this cell, the program warned that the k-points may be too few for this response.", "electronic_dielectric_constant": 10.9, "static_dielectric_constant": 19.8, "mean_born_charges_e": {"As": 0.23, "S": -2.21, "Sb": 2.56}}, "run_times": ["r²SCAN+rVV10 relaxation, perturbation theory with a field and Allen–Feldman sums in our DFT code (100 atoms): 1,580 s on 16 vCPUs (AMD EPYC)."]}